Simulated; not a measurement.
{"formula": "YAgF4", "space_group": "I4_1/amd", "property": "Bader charges", "method": {"name": "r²SCAN, with Bader's analysis of the density", "program": "our DFT code", "known_error": "In our tests on over 100 crystals, our DFT code's and VASP's mean charges of an element differed by 0.01 e in the median, and by about 0.3 e at most, in perchlorates, where our DFT code's match a calculation with all the electrons."}, "notes": ["A Bader charge is not an oxidation state: in a salt it's usually smaller, and in an alloy it also counts how the atoms share the space.", "Our own script averages the atoms' charges, and gives any maximum of the density on a bond between two like atoms of a non-metal or metalloid to those atoms.", "The remaining notes are on the crystal's structure and ground state.", "r²SCAN puts Cu's and Ag's filled d levels too high, so such a compound's gap is typically 1 to 2 eV too narrow, and can close."], "caution": "The crystal's structure or ground state is in some doubt; see the notes after the results.", "values": {"mean_charges_e": {"Ag": 0.81, "Y": 2.42, "F": -0.81}, "mean_basin_volumes_Å3": {"Ag": 18.4, "Y": 12.1, "F": 13.5}}, "structure": {"origin_choice": 2, "cell": {"a": 5.619, "c": 10.729}, "sites": [["Ag", "4a", 0, 0.75, 0.125], ["Y", "4b", 0, 0.25, 0.375], ["F", "16f", 0.2822, 0, 0]], "relaxed_in": "r²SCAN", "starting_structure": "a calculated one from the Open Quantum Materials Database"}, "ground_state": {"method": "r²SCAN", "program": "our DFT code", "energy_above_hull_meV_per_atom": 50, "magnetic_order": "none"}, "notes_on_the_results": {"notes": ["The remaining notes are on the crystal's structure and ground state.", "The crystal lies 50 meV per atom above another structure of this formula, one built by analogy with a form of KGdF₄, in space group Pnma."]}, "run_times": {"this_property": ["Our DFT code, r²SCAN single point with Bader charges (12 atoms, 245 k-points): 10 s on 4 vCPUs (AMD EPYC)."]}}